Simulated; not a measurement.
{"formula": "Ca2MgMoO6", "space_group": "P2_1/c", "property": "orbital make-up of the electronic states", "method": {"name": "r²SCAN, with Löwdin's projections of the states", "program": "our DFT code", "known_error": "In our tests on 61 crystals, our DFT code and VASP agreed within 0.05 eV on a centre and 1 point on a share nine times in ten, but another choice of orbitals often changes a share by 10 to 60% of itself, and typically moves a centre by 0.1 eV, or by 0.3 for an early metal's d and 0.7 for a metal's p."}, "notes": ["Our DFT code projects the states on free atoms' orbitals, made orthogonal by Löwdin's method, and our own script averages over energy, so counts and shares are approximate.", "A shell's centre is the mean energy of the middle 80% of its filled states, over all its element's atoms, and its marks are the means around their 10% and 90% points. Its count includes its share of the bonds, so a formally empty shell has one too.", "What a shell has below the lowest energy that is counted, as in the 2s bands of N, O and F, is left out, so its count can be short.", "Energies are from the valence-band top, and states are counted down to −12 eV. A shell may have gaps between its marks, so its centre is a mean and needn't be a level. Weight in a distant band can pull a mark far out, and the centre too.", "The shares of the highest filled and the lowest empty state are means over any states that are degenerate with them. Those within 0.3 eV can differ, since a flatter band nearby can outweigh that state.", "The rest of the states lies in shells that aren't named, such as most elements' outer s, or in no orbital, as between the atoms. Most metals' empty p shells aren't projected on, so their neighbours' counts and shares take in part of that weight.", "The empty d shell of Ca is projected on for the shares, and not for the counts.", "The d shell of Ca is wide enough to take in part of the neighbours' states, so its weight in the filled states can be too high.", "The remaining notes are on the crystal's structure and ground state.", "The gap in r²SCAN is typically 20 to 30% too narrow, by our tests."], "structure": {"cell": {"a": 5.39, "b": 5.551, "c": 9.378, "beta": 124.97}, "sites": [["Ca", "4e", 0.236, 0.0523, 0.7479], ["Mg", "2a", 0, 0, 0], ["Mo", "2d", 0.5, 0, 0.5], ["O", "4e", 0.1698, 0.195, 0.4563], ["O", "4e", 0.2592, 0.716, 0.4511], ["O", "4e", 0.348, 0.0272, 0.2595]], "relaxed_in": "r²SCAN", "starting_structure": "a calculated one from the Alexandria database"}, "values": {"filled_shells": {"Mo 4d": {"electrons_per_atom": 3.3, "centre_eV": -3.96, "lower_mark_eV": -4.6, "upper_mark_eV": -2.9}, "O 2p": {"electrons_per_atom": 5.1, "centre_eV": -1.75, "lower_mark_eV": -4.2, "upper_mark_eV": -0.2}}, "shares_within_0.3_eV_of_the_valence_band_top_percent": {"O 2p": 96, "Ca 3d": 2, "the rest": 2}, "shares_within_0.3_eV_of_the_conduction_band_bottom_percent": {"Mo 4d": 61, "O 2p": 28, "Ca 3d": 4, "the rest": 6}, "shares_of_the_highest_filled_state_percent": {"O 2p": 97, "Ca 3d": 2, "the rest": 1}, "shares_of_the_lowest_empty_state_percent": {"Mo 4d": 64, "O 2p": 25, "Ca 3d": 4, "the rest": 8}}, "ground_state": {"method": "r²SCAN", "program": "our DFT code", "energy_above_hull_meV_per_atom": 0, "magnetic_order": "none"}, "run_times": {"this_property": ["Our DFT code, r²SCAN single point with density of states, 2 runs (20 atoms, 100 k-points, 880-point k-mesh for the density of states): 37 to 40 s each on 16 vCPUs (AMD EPYC).", "Of these, the runs added for the analysis of the shells (methods run: r²SCAN) used 11 vCPU-minutes.", "Of these, the runs added for the analysis of the band edges (methods run: r²SCAN) used 9.9 vCPU-minutes.", "A calculation may also rest on runs that weren't added for it."]}}